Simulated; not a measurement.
{"subject": "A step of wet etching: the Si–N bond of Si(NH₂)₂F–NHSiH₃, attacked in water by H₃PO₄, with 2 further water molecules", "context": "The cluster is a free molecule that stands for one site of silicon nitride, with no lattice to hold it. The etchant is met in hot phosphoric acid. Clusters and etchants are crossed systematically, so this needn't be a workable etch, and one step's rate isn't a film's etch rate.", "cluster_smiles": "N[Si:1](N)(F)[NH:2][SiH3]", "etchant_smiles": "[OH:3]P(O)(O)=O", "numbered_atoms": "1 is the centre, 2 leaves it, and 3 or an atom like it attacks. Protons on N, O, S and halogens are free to move, so the names are of the starting forms.", "total_charge": 0, "method": {"search": "A learned potential (OrbMol-v2), with a correction for the solvent that we fitted to DFT, searched at random for the complexes, intermediates and saddles, with protons passing directly or by way of the other molecules. It kept only paths on which the named etchant breaks the named bond, though a water may bind the centre too, and which leave the cluster's other bonds whole. So an attack by another of the molecules, on another bond or on a capping group may be faster. Most of that search ran on a quicker network that we taught to copy the potential, which then refined the lowest. All structures are closed shells, so no path by way of radicals, or of the solid's own electrons and holes, was searched.", "structures_and_vibrations": "B3LYP-D4 in PySCF, in a C-PCM continuum of water with SMD's radii (but at least 2 Å for metals), then converged the lowest candidates, followed each saddle downhill to both its ends by relaxations in short steps, and gave the vibrations, by differences of its forces. Its basis is def2-SVP on H to F, and def2-TZVP on heavier atoms without the main groups' f functions, with diffuse functions on N, chalcogens and halogens. Every structure, vibration and energy here is from DFT or beyond. ", "energies": "Final energies are single points by PySCF, in the def2-TZVPD basis with density fitting, in SMD's continuum of water at 25 °C, with SMD18's radii for Br and I and at least 2 Å for each metal. Elements past Kr have def2's scalar-relativistic core potentials, and there is no other relativity, no spin–orbit coupling and no counterpoise correction. The second continuum is C-PCM, with 1.2 times the van der Waals radii (1.32 Å for H, and at least 2.4 Å for metals) and no surface tensions. The values in a vacuum are on the same structures. There most ions with two or more negative charges don't bind their last electrons, which only the basis holds in. CCSD(T) is a composite estimate of its basis limit in a vacuum, with ωB97M-V's solvation energy added: Hartree–Fock in quadruple zeta, MP2's correlation extrapolated from triple and quadruple zeta (both by PySCF), and Psi4's DLPNO-CCSD(T) less its local MP2 in triple zeta, with its normal cut-offs, but for a tight one on pairs and looser ones on triples. The bases are jun-cc-pV(n+d)Z for H, B to F and Al to Cl, cc-pwCVnZ for the d block, and aug-cc-pwCVnZ less its highest diffuse shell for the heavier p block, with core potentials from Cu on. The d block's outer cores and the heavier p block's d shells are correlated, and other cores are frozen. On 14 small reactions of ours, the local approximation was 0.014 eV (0.6% of their mean size) from canonical CCSD(T) on average, and at most 0.04 eV (3%), and bound every complex a little too weakly.", "charges_and_bond_orders": "Charges, Wiberg's bond orders (both in intrinsic atomic orbitals) and frontier levels are ωB97M-V's in SMD. Atoms are numbered by their lines in that point's own structure, and angles are in degrees.", "free_energies": "A free energy adds to each method's energy the zero-point and thermal terms of a rigid rotor and harmonic oscillator, with Grimme's free-rotor entropy for soft modes, at 1 mol/L. Each state is the lowest arrangement that was found for it, with no symmetry number or entropy of conformers, so values are for one bond. Changes of conformer and of hydrogen bonds, the moves of protons away from an intermediate's centre or within the reactants' and products' complexes, and a metal's uptake of water are all taken to be fast.", "barriers_and_rates": "The barrier is the largest rise in free energy along the path, from the separate reactants, their complex, or any intermediate that is reached before that rise's top. B3LYP-D4, with estimated thermal terms, judges which minima off the path are so reached. But where such a minimum seemed deep enough to raise the barrier, and its way in lay within about 30 kJ/mol of that top, ωB97M-V at 25 °C settles it for all methods. Every method's barrier is along the path that is lowest by ωB97M-V, which needn't be its own lowest. Rates are Eyring's, with no tunnelling or recrossing. The continuum is that of pure water at 25 °C at every temperature, which is a rough stand-in for a hot or concentrated bath, and its own entropy is counted in the energy. Bringing molecules together costs a gas's entropy here, so a barrier from the separate reactants probably grows too fast with temperature, by roughly 15 kJ/mol in 100 K, and these rates give no reliable activation energy."}, "known_errors": "These calculations missed their check against measurements, in every method. On 31 measured rates of molecules in water, ωB97M-V's barriers are 13 kJ/mol (17%) off on average, which is over a hundredfold in rate. It orders 49 of 53 clearly different pairs of molecules' rates rightly, but its differences are about as far off as the measured ones are large. Against 19 etch rates of Si, Ge and their compounds, each taken as one site's barrier, it's 27 kJ/mol (30%) off, and orders only 16 of 21 clear pairs rightly, so it doesn't predict selectivities. Its 22 activation energies are 30 kJ/mol (51%) too low on average. No molecule tested an oxidation, fluoride's attack on Si, or any bond of Si or Ge but Si–O, and nothing tested HfO₂, ZrO₂, a low-k film or any III–V compound but AlN. For Si–N bonds, ωB97M-V's barriers are 38 kJ/mol (40%) too low on average against six etch rates of silicon nitride, and they wrongly make it faster than silica in dilute HF. In our own tests, three new searches in place of the one, with an earlier and less thorough way of following them up, moved 102 barriers by 4 kJ/mol (6%) on average, 13 of them by over 10, and by at most 26. Converging and vibrating the structures again in a triple-zeta basis on every atom moved 21 smaller cases' barriers by 1.2 kJ/mol (1.4%) on average, and by at most 4. The forces leave out the grid's response. Adding it, on a finer grid, moved 34 structures' free energies by 0.3 kJ/mol on average (0.4% of a typical barrier), and by at most 3.", "separate_reactants": {"about": "The zero of every level is the cluster alone at 1 mol/L, and the etchant together with its waters at 1 mol/L, each in the continuum. The etchant's waters are arranged as in a further search, for forms with fewer hydrogen bonds, whose softer vibrations lower the free energy. ", "cluster": {"centre": "Si2", "centre's_charge": 1.85, "centre's_neighbours": [{"atoms": "Si2–N5", "group": "NH(Si), which leaves", "length_ang": 1.715, "bond_order": 0.76, "charge": -1.21, "hydrogen_bonds_accepted": 0}, {"atoms": "Si2–N1", "group": "NH₂", "length_ang": 1.704, "bond_order": 0.82, "charge": -1.06, "hydrogen_bonds_accepted": 0, "angle_from_the_leaving_atom": 121}, {"atoms": "Si2–N3", "group": "NH₂", "length_ang": 1.691, "bond_order": 0.86, "charge": -1.05, "hydrogen_bonds_accepted": 0, "angle_from_the_leaving_atom": 106}, {"atoms": "Si2–F4", "group": "F", "length_ang": 1.635, "bond_order": 0.59, "charge": -0.6, "hydrogen_bonds_accepted": 0, "angle_from_the_leaving_atom": 104}], "highest_filled_eV": -9.524, "lowest_empty_eV": 0.815}, "etchant_with_its_waters": {"molecules": "H₃PO₄ + 2 H₂O", "highest_filled_eV": -11.094}}, "mechanism": "associative: the centre takes a new group, and the bond breaks afterwards", "lowest_path_found": [{"point": "the reactants' complex", "molecules": "Si₂H₉N₃F⁺ + H₂PO₄⁻ + 2 H₂O", "free_energy_at_25_C_kJ_per_mol": {"ωB97M-V": 8.7, "PBE0-D3(BJ)": -3.9, "r²SCAN-D4": -2.5, "LC-ωPBE-D3(BJ)": 4.3, "ωB97M-V in C-PCM": 14.0}, "energy_without_thermal_terms_by_ωB97M-V_kJ_per_mol": -68.3, "centre": "Si2", "centre's_charge": 1.9, "centre's_neighbours": [{"atoms": "Si2–N5", "group": "NH(Si), which leaves", "length_ang": 1.675, "bond_order": 0.88, "charge": -1.2, "hydrogen_bonds_accepted": 0}, {"atoms": "Si2–N1", "group": "NH₃", "length_ang": 1.814, "bond_order": 0.58, "charge": -0.82, "hydrogen_bonds_accepted": 0, "angle_from_the_leaving_atom": 111}, {"atoms": "Si2–N3", "group": "NH₂", "length_ang": 1.694, "bond_order": 0.85, "charge": -1.02, "hydrogen_bonds_accepted": 1, "angle_from_the_leaving_atom": 114}, {"atoms": "Si2–F4", "group": "F", "length_ang": 1.605, "bond_order": 0.65, "charge": -0.57, "hydrogen_bonds_accepted": 0, "angle_from_the_leaving_atom": 109}]}, {"point": "saddle 1", "what": "Between the two ends of its descents, Si2–O11 forms.", "unstable_mode_per_cm": "60i", "that_mode_mostly_changes": ["Si2–O11"], "free_energy_at_25_C_kJ_per_mol": {"ωB97M-V": 10.3, "PBE0-D3(BJ)": 6.2, "r²SCAN-D4": 4.1, "LC-ωPBE-D3(BJ)": 8.1, "ωB97M-V in C-PCM": 15.5}, "energy_without_thermal_terms_by_ωB97M-V_kJ_per_mol": -65.1, "centre": "Si2", "centre's_charge": 1.89, "centre's_neighbours": [{"atoms": "Si2–N5", "group": "NH(Si), which leaves", "length_ang": 1.687, "bond_order": 0.83, "charge": -1.2, "hydrogen_bonds_accepted": 0}, {"atoms": "Si2–N1", "group": "NH₃", "length_ang": 1.83, "bond_order": 0.55, "charge": -0.81, "hydrogen_bonds_accepted": 0, "angle_from_the_leaving_atom": 109}, {"atoms": "Si2–N3", "group": "NH₂", "length_ang": 1.67, "bond_order": 0.9, "charge": -1.05, "hydrogen_bonds_accepted": 0, "angle_from_the_leaving_atom": 123}, {"atoms": "Si2–F4", "group": "F", "length_ang": 1.622, "bond_order": 0.62, "charge": -0.59, "hydrogen_bonds_accepted": 0, "angle_from_the_leaving_atom": 107}, {"atoms": "Si2–O11", "group": "O(P)", "length_ang": 2.842, "bond_order": 0.06, "charge": -1.03, "hydrogen_bonds_accepted": 1, "angle_from_the_leaving_atom": 78}], "other_imaginary_modes_counted_as_real_per_cm": ["29i"]}, {"point": "intermediate 1", "what": "an adduct", "molecules": "Si₂H₁₁PN₃O₄F + 2 H₂O", "free_energy_at_25_C_kJ_per_mol": {"ωB97M-V": -37.9, "PBE0-D3(BJ)": -41.4, "r²SCAN-D4": -46.5, "LC-ωPBE-D3(BJ)": -40.7, "ωB97M-V in C-PCM": -35.4}, "energy_without_thermal_terms_by_ωB97M-V_kJ_per_mol": -128.7, "centre": "Si2", "centre's_charge": 1.81, "centre's_neighbours": [{"atoms": "Si2–N5", "group": "NH(Si), which leaves", "length_ang": 1.721, "bond_order": 0.79, "charge": -1.18, "hydrogen_bonds_accepted": 0}, {"atoms": "Si2–N1", "group": "NH₂", "length_ang": 1.744, "bond_order": 0.75, "charge": -1.0, "hydrogen_bonds_accepted": 1, "angle_from_the_leaving_atom": 128}, {"atoms": "Si2–N3", "group": "NH₃", "length_ang": 1.987, "bond_order": 0.42, "charge": -0.77, "hydrogen_bonds_accepted": 0, "angle_from_the_leaving_atom": 91}, {"atoms": "Si2–F4", "group": "F", "length_ang": 1.703, "bond_order": 0.49, "charge": -0.63, "hydrogen_bonds_accepted": 0, "angle_from_the_leaving_atom": 92}, {"atoms": "Si2–O11", "group": "O(P)", "length_ang": 1.704, "bond_order": 0.59, "charge": -0.98, "hydrogen_bonds_accepted": 0, "angle_from_the_leaving_atom": 118}]}, {"point": "saddle 2", "what": "Between the two ends of its descents, H14 moves from O13 to N1 and H27 moves from O7 to O13.", "unstable_mode_per_cm": "932i", "that_mode_mostly_changes": ["O7–H27", "N1–H14", "O13–H27", "O13–H14"], "free_energy_at_25_C_kJ_per_mol": {"ωB97M-V": -23.1, "PBE0-D3(BJ)": -35.8, "r²SCAN-D4": -44.4, "LC-ωPBE-D3(BJ)": -32.7, "ωB97M-V in C-PCM": -11.8}, "energy_without_thermal_terms_by_ωB97M-V_kJ_per_mol": -101.9, "centre": "Si2", "centre's_charge": 1.83, "centre's_neighbours": [{"atoms": "Si2–N5", "group": "NH(Si), which leaves", "length_ang": 1.716, "bond_order": 0.81, "charge": -1.18, "hydrogen_bonds_accepted": 0}, {"atoms": "Si2–N1", "group": "NH₂", "length_ang": 1.783, "bond_order": 0.67, "charge": -0.94, "hydrogen_bonds_accepted": 1, "angle_from_the_leaving_atom": 125}, {"atoms": "Si2–N3", "group": "NH₃", "length_ang": 1.985, "bond_order": 0.43, "charge": -0.77, "hydrogen_bonds_accepted": 0, "angle_from_the_leaving_atom": 91}, {"atoms": "Si2–F4", "group": "F", "length_ang": 1.701, "bond_order": 0.5, "charge": -0.63, "hydrogen_bonds_accepted": 0, "angle_from_the_leaving_atom": 92}, {"atoms": "Si2–O11", "group": "O(P)", "length_ang": 1.681, "bond_order": 0.64, "charge": -0.99, "hydrogen_bonds_accepted": 0, "angle_from_the_leaving_atom": 121}], "other_changing_bonds": [{"atoms": "N1–H14", "length_ang": 1.408, "bond_order": 0.33}, {"atoms": "O7–H27", "length_ang": 1.271, "bond_order": 0.36}, {"atoms": "O13–H14", "length_ang": 1.133, "bond_order": 0.51}, {"atoms": "O13–H27", "length_ang": 1.153, "bond_order": 0.48}]}, {"point": "intermediate 2", "what": "an adduct", "molecules": "Si₂H₁₁PN₃O₄F + 2 H₂O", "free_energy_at_25_C_kJ_per_mol": {"ωB97M-V": -56.9, "PBE0-D3(BJ)": -62.4, "r²SCAN-D4": -66.0, "LC-ωPBE-D3(BJ)": -63.1, "ωB97M-V in C-PCM": -47.0}, "energy_without_thermal_terms_by_ωB97M-V_kJ_per_mol": -152.3, "centre": "Si2", "centre's_charge": 1.85, "centre's_neighbours": [{"atoms": "Si2–N5", "group": "NH(Si), which leaves", "length_ang": 1.71, "bond_order": 0.82, "charge": -1.19, "hydrogen_bonds_accepted": 0}, {"atoms": "Si2–N1", "group": "NH₃", "length_ang": 1.927, "bond_order": 0.48, "charge": -0.77, "hydrogen_bonds_accepted": 0, "angle_from_the_leaving_atom": 95}, {"atoms": "Si2–N3", "group": "NH₃", "length_ang": 1.951, "bond_order": 0.47, "charge": -0.76, "hydrogen_bonds_accepted": 0, "angle_from_the_leaving_atom": 93}, {"atoms": "Si2–F4", "group": "F", "length_ang": 1.639, "bond_order": 0.59, "charge": -0.6, "hydrogen_bonds_accepted": 0, "angle_from_the_leaving_atom": 122}, {"atoms": "Si2–O11", "group": "O(P)", "length_ang": 1.663, "bond_order": 0.66, "charge": -1.0, "hydrogen_bonds_accepted": 0, "angle_from_the_leaving_atom": 123}]}, {"point": "saddle 3", "what": "Between the two ends of its descents, Si2–O13 forms.", "unstable_mode_per_cm": "79i", "that_mode_mostly_changes": ["Si2–O13"], "free_energy_at_25_C_kJ_per_mol": {"ωB97M-V": -38.4, "PBE0-D3(BJ)": -39.3, "r²SCAN-D4": -43.8, "LC-ωPBE-D3(BJ)": -43.1, "ωB97M-V in C-PCM": -32.9}, "energy_without_thermal_terms_by_ωB97M-V_kJ_per_mol": -126.6, "centre": "Si2", "centre's_charge": 1.85, "centre's_neighbours": [{"atoms": "Si2–N5", "group": "NH(Si), which leaves", "length_ang": 1.709, "bond_order": 0.78, "charge": -1.2, "hydrogen_bonds_accepted": 0}, {"atoms": "Si2–N1", "group": "NH₃", "length_ang": 1.897, "bond_order": 0.51, "charge": -0.76, "hydrogen_bonds_accepted": 0, "angle_from_the_leaving_atom": 108}, {"atoms": "Si2–N3", "group": "NH₃", "length_ang": 1.886, "bond_order": 0.52, "charge": -0.77, "hydrogen_bonds_accepted": 0, "angle_from_the_leaving_atom": 107}, {"atoms": "Si2–F4", "group": "F", "length_ang": 1.681, "bond_order": 0.53, "charge": -0.62, "hydrogen_bonds_accepted": 0, "angle_from_the_leaving_atom": 99}, {"atoms": "Si2–O11", "group": "O(P)", "length_ang": 1.702, "bond_order": 0.61, "charge": -1.0, "hydrogen_bonds_accepted": 0, "angle_from_the_leaving_atom": 103}, {"atoms": "Si2–O13", "group": "OH₂", "length_ang": 2.83, "bond_order": 0.07, "charge": -0.8, "hydrogen_bonds_accepted": 0, "angle_from_the_leaving_atom": 179}]}, {"point": "intermediate 3", "what": "an adduct", "molecules": "Si₂H₁₃PN₃O₅F + H₂O", "free_energy_at_25_C_kJ_per_mol": {"ωB97M-V": -59.3, "PBE0-D3(BJ)": -59.7, "r²SCAN-D4": -64.6, "LC-ωPBE-D3(BJ)": -67.9, "ωB97M-V in C-PCM": -49.5}, "energy_without_thermal_terms_by_ωB97M-V_kJ_per_mol": -154.3, "centre": "Si2", "centre's_charge": 1.81, "centre's_neighbours": [{"atoms": "Si2–N5", "group": "NH(Si), which leaves", "length_ang": 1.764, "bond_order": 0.68, "charge": -1.2, "hydrogen_bonds_accepted": 0}, {"atoms": "Si2–N1", "group": "NH₃", "length_ang": 1.955, "bond_order": 0.46, "charge": -0.75, "hydrogen_bonds_accepted": 0, "angle_from_the_leaving_atom": 94}, {"atoms": "Si2–N3", "group": "NH₃", "length_ang": 1.94, "bond_order": 0.46, "charge": -0.75, "hydrogen_bonds_accepted": 0, "angle_from_the_leaving_atom": 94}, {"atoms": "Si2–F4", "group": "F", "length_ang": 1.688, "bond_order": 0.51, "charge": -0.64, "hydrogen_bonds_accepted": 0, "angle_from_the_leaving_atom": 95}, {"atoms": "Si2–O11", "group": "O(P)", "length_ang": 1.747, "bond_order": 0.54, "charge": -1.0, "hydrogen_bonds_accepted": 0, "angle_from_the_leaving_atom": 91}, {"atoms": "Si2–O13", "group": "OH₂", "length_ang": 1.906, "bond_order": 0.41, "charge": -0.71, "hydrogen_bonds_accepted": 0, "angle_from_the_leaving_atom": 179}]}, {"point": "saddle 4", "what": "Between the two ends of its descents, H25 moves from O13 to O9.", "unstable_mode_per_cm": "774i", "that_mode_mostly_changes": ["O13–H25", "O9–H25"], "free_energy_at_25_C_kJ_per_mol": {"ωB97M-V": -60.6, "PBE0-D3(BJ)": -63.8, "r²SCAN-D4": -71.3, "LC-ωPBE-D3(BJ)": -70.1, "ωB97M-V in C-PCM": -58.6}, "energy_without_thermal_terms_by_ωB97M-V_kJ_per_mol": -151.1, "note": "By ωB97M-V, with the thermal terms, it lies under a neighbouring minimum, and so is no barrier from that side.", "centre": "Si2", "centre's_charge": 1.79, "centre's_neighbours": [{"atoms": "Si2–N5", "group": "NH(Si), which leaves", "length_ang": 1.77, "bond_order": 0.69, "charge": -1.19, "hydrogen_bonds_accepted": 0}, {"atoms": "Si2–N1", "group": "NH₃", "length_ang": 1.972, "bond_order": 0.46, "charge": -0.76, "hydrogen_bonds_accepted": 0, "angle_from_the_leaving_atom": 179}, {"atoms": "Si2–N3", "group": "NH₃", "length_ang": 1.955, "bond_order": 0.45, "charge": -0.76, "hydrogen_bonds_accepted": 0, "angle_from_the_leaving_atom": 95}, {"atoms": "Si2–F4", "group": "F", "length_ang": 1.694, "bond_order": 0.51, "charge": -0.64, "hydrogen_bonds_accepted": 0, "angle_from_the_leaving_atom": 93}, {"atoms": "Si2–O11", "group": "O(P)", "length_ang": 1.787, "bond_order": 0.5, "charge": -0.99, "hydrogen_bonds_accepted": 0, "angle_from_the_leaving_atom": 92}, {"atoms": "Si2–O13", "group": "OH", "length_ang": 1.834, "bond_order": 0.48, "charge": -0.78, "hydrogen_bonds_accepted": 1, "angle_from_the_leaving_atom": 96}], "other_changing_bonds": [{"atoms": "O9–H25", "length_ang": 1.2, "bond_order": 0.43}, {"atoms": "O13–H25", "length_ang": 1.221, "bond_order": 0.41}]}, {"point": "intermediate 4", "what": "an adduct", "molecules": "Si₂H₁₃PN₃O₅F + H₂O", "free_energy_at_25_C_kJ_per_mol": {"ωB97M-V": -58.3, "PBE0-D3(BJ)": -61.1, "r²SCAN-D4": -69.2, "LC-ωPBE-D3(BJ)": -66.7, "ωB97M-V in C-PCM": -51.4}, "energy_without_thermal_terms_by_ωB97M-V_kJ_per_mol": -159.7, "centre": "Si2", "centre's_charge": 1.79, "centre's_neighbours": [{"atoms": "Si2–N5", "group": "NH(Si), which leaves", "length_ang": 1.809, "bond_order": 0.64, "charge": -1.15, "hydrogen_bonds_accepted": 1}, {"atoms": "Si2–N1", "group": "NH₃", "length_ang": 1.986, "bond_order": 0.43, "charge": -0.76, "hydrogen_bonds_accepted": 0, "angle_from_the_leaving_atom": 91}, {"atoms": "Si2–N3", "group": "NH₃", "length_ang": 1.975, "bond_order": 0.45, "charge": -0.75, "hydrogen_bonds_accepted": 0, "angle_from_the_leaving_atom": 177}, {"atoms": "Si2–F4", "group": "F", "length_ang": 1.703, "bond_order": 0.49, "charge": -0.63, "hydrogen_bonds_accepted": 0, "angle_from_the_leaving_atom": 93}, {"atoms": "Si2–O11", "group": "O(P)", "length_ang": 1.793, "bond_order": 0.51, "charge": -0.98, "hydrogen_bonds_accepted": 0, "angle_from_the_leaving_atom": 95}, {"atoms": "Si2–O13", "group": "OH", "length_ang": 1.754, "bond_order": 0.57, "charge": -0.89, "hydrogen_bonds_accepted": 1, "angle_from_the_leaving_atom": 96}]}, {"point": "saddle 5", "what": "Between the two ends of its descents, H24 moves from O7 to N5.", "unstable_mode_per_cm": "526i", "that_mode_mostly_changes": ["N5–H24", "O7–H24"], "free_energy_at_25_C_kJ_per_mol": {"ωB97M-V": -59.5, "PBE0-D3(BJ)": -65.7, "r²SCAN-D4": -73.6, "LC-ωPBE-D3(BJ)": -71.3, "ωB97M-V in C-PCM": -47.7}, "energy_without_thermal_terms_by_ωB97M-V_kJ_per_mol": -153.8, "note": "By ωB97M-V, with the thermal terms, it lies under a neighbouring minimum, and so is no barrier from that side.", "centre": "Si2", "centre's_charge": 1.79, "centre's_neighbours": [{"atoms": "Si2–N5", "group": "NH(Si), which leaves", "length_ang": 1.868, "bond_order": 0.57, "charge": -1.09, "hydrogen_bonds_accepted": 1}, {"atoms": "Si2–N1", "group": "NH₃", "length_ang": 1.972, "bond_order": 0.44, "charge": -0.76, "hydrogen_bonds_accepted": 0, "angle_from_the_leaving_atom": 88}, {"atoms": "Si2–N3", "group": "NH₃", "length_ang": 1.966, "bond_order": 0.45, "charge": -0.76, "hydrogen_bonds_accepted": 0, "angle_from_the_leaving_atom": 90}, {"atoms": "Si2–F4", "group": "F", "length_ang": 1.726, "bond_order": 0.47, "charge": -0.6, "hydrogen_bonds_accepted": 1, "angle_from_the_leaving_atom": 88}, {"atoms": "Si2–O9", "group": "O(P)", "length_ang": 1.77, "bond_order": 0.54, "charge": -0.99, "hydrogen_bonds_accepted": 0, "angle_from_the_leaving_atom": 94}, {"atoms": "Si2–O13", "group": "OH", "length_ang": 1.72, "bond_order": 0.63, "charge": -0.95, "hydrogen_bonds_accepted": 0, "angle_from_the_leaving_atom": 175}], "other_changing_bonds": [{"atoms": "N5–H24", "length_ang": 1.405, "bond_order": 0.32}, {"atoms": "O7–H24", "length_ang": 1.127, "bond_order": 0.51}]}, {"point": "intermediate 5", "what": "an adduct", "molecules": "Si₂H₁₃PN₃O₅F + H₂O", "free_energy_at_25_C_kJ_per_mol": {"ωB97M-V": -84.4, "PBE0-D3(BJ)": -86.3, "r²SCAN-D4": -91.2, "LC-ωPBE-D3(BJ)": -96.1, "ωB97M-V in C-PCM": -67.3}, "energy_without_thermal_terms_by_ωB97M-V_kJ_per_mol": -191.9, "centre": "Si2", "centre's_charge": 1.82, "centre's_neighbours": [{"atoms": "Si2–N5", "group": "NH₂(Si), which leaves", "length_ang": 1.959, "bond_order": 0.45, "charge": -0.92, "hydrogen_bonds_accepted": 0}, {"atoms": "Si2–N1", "group": "NH₃", "length_ang": 1.919, "bond_order": 0.49, "charge": -0.77, "hydrogen_bonds_accepted": 0, "angle_from_the_leaving_atom": 176}, {"atoms": "Si2–N3", "group": "NH₃", "length_ang": 1.972, "bond_order": 0.45, "charge": -0.76, "hydrogen_bonds_accepted": 0, "angle_from_the_leaving_atom": 89}, {"atoms": "Si2–F4", "group": "F", "length_ang": 1.697, "bond_order": 0.51, "charge": -0.64, "hydrogen_bonds_accepted": 0, "angle_from_the_leaving_atom": 88}, {"atoms": "Si2–O11", "group": "O(P)", "length_ang": 1.722, "bond_order": 0.56, "charge": -1.0, "hydrogen_bonds_accepted": 0, "angle_from_the_leaving_atom": 88}, {"atoms": "Si2–O13", "group": "OH", "length_ang": 1.722, "bond_order": 0.61, "charge": -0.89, "hydrogen_bonds_accepted": 1, "angle_from_the_leaving_atom": 91}]}, {"point": "saddle 6", "what": "Between the two ends of its descents, Si2–N5 breaks.", "unstable_mode_per_cm": "71i", "that_mode_mostly_changes": ["Si2–N5"], "free_energy_at_25_C_kJ_per_mol": {"ωB97M-V": -65.5, "PBE0-D3(BJ)": -66.3, "r²SCAN-D4": -74.9, "LC-ωPBE-D3(BJ)": -69.9, "ωB97M-V in C-PCM": -57.7}, "energy_without_thermal_terms_by_ωB97M-V_kJ_per_mol": -154.6, "centre": "Si2", "centre's_charge": 1.91, "centre's_neighbours": [{"atoms": "Si2–N5", "group": "NH₂(Si), which leaves", "length_ang": 3.224, "bond_order": 0.04, "charge": -1.03, "hydrogen_bonds_accepted": 0}, {"atoms": "Si2–N1", "group": "NH₃", "length_ang": 1.901, "bond_order": 0.5, "charge": -0.77, "hydrogen_bonds_accepted": 0, "angle_from_the_leaving_atom": 75}, {"atoms": "Si2–N3", "group": "NH₃", "length_ang": 1.929, "bond_order": 0.47, "charge": -0.76, "hydrogen_bonds_accepted": 0, "angle_from_the_leaving_atom": 90}, {"atoms": "Si2–F4", "group": "F", "length_ang": 1.644, "bond_order": 0.58, "charge": -0.59, "hydrogen_bonds_accepted": 0, "angle_from_the_leaving_atom": 71}, {"atoms": "Si2–O11", "group": "O(P)", "length_ang": 1.673, "bond_order": 0.64, "charge": -1.0, "hydrogen_bonds_accepted": 0, "angle_from_the_leaving_atom": 69}, {"atoms": "Si2–O13", "group": "OH", "length_ang": 1.636, "bond_order": 0.76, "charge": -0.94, "hydrogen_bonds_accepted": 0, "angle_from_the_leaving_atom": 172}]}, {"point": "the products' complex", "molecules": "SiH₈PN₂O₅F + SiH₅N + H₂O", "free_energy_at_25_C_kJ_per_mol": {"ωB97M-V": -81.8, "PBE0-D3(BJ)": -86.9, "r²SCAN-D4": -95.2, "LC-ωPBE-D3(BJ)": -85.0, "ωB97M-V in C-PCM": -74.2}, "energy_without_thermal_terms_by_ωB97M-V_kJ_per_mol": -174.8, "centre": "Si2", "centre's_charge": 1.92, "centre's_neighbours": [{"atoms": "Si2–N5", "group": "NH₂(Si), which leaves", "length_ang": 4.815, "bond_order": 0, "charge": -1.01, "hydrogen_bonds_accepted": 1}, {"atoms": "Si2–N1", "group": "NH₃", "length_ang": 1.934, "bond_order": 0.48, "charge": -0.77, "hydrogen_bonds_accepted": 0}, {"atoms": "Si2–N3", "group": "NH₃", "length_ang": 1.911, "bond_order": 0.48, "charge": -0.77, "hydrogen_bonds_accepted": 0}, {"atoms": "Si2–F4", "group": "F", "length_ang": 1.633, "bond_order": 0.59, "charge": -0.6, "hydrogen_bonds_accepted": 0}, {"atoms": "Si2–O11", "group": "O(P)", "length_ang": 1.653, "bond_order": 0.67, "charge": -1.01, "hydrogen_bonds_accepted": 0}, {"atoms": "Si2–O13", "group": "OH", "length_ang": 1.645, "bond_order": 0.76, "charge": -0.9, "hydrogen_bonds_accepted": 0}]}], "net_reaction": {"about": "That bond's reaction with the neutral reagent, between separate molecules in the continuum with no explicit water, each at 1 mol/L but for water, which is pure. The form of N[Si](N)(F)OP(=O)(O)O that is used has NH₃(Si) and O(P) in place of the named form's NH₂(Si) and OH(P), since none was found that is clearly lower by ωB97M-V. Against eight measured equilibria, ωB97M-V's net reactions are 28 kJ/mol (109%) too favourable for the four in which HF replaces a borate's OH, and 6 (47%) off on average for the rest.", "smiles": "N[Si](N)(F)N[SiH3] + O=P(O)(O)O >> N[SiH3] + N[Si](N)(F)OP(=O)(O)O", "free_energy_at_25_C_kJ_per_mol": {"ωB97M-V": -40.1, "PBE0-D3(BJ)": -42.3, "r²SCAN-D4": -47.0, "LC-ωPBE-D3(BJ)": -41.7, "CCSD(T)": -40.8, "ωB97M-V in C-PCM": -34.5}, "energy_without_thermal_terms_by_ωB97M-V_kJ_per_mol": -51.4}, "starts_in_the_search": 9688, "series": ["Si–NHSiH₃, with NH₂ or F on the centre, in which what changes is the number of F groups on the centre", "Si(NH₂)₂F–NHSiH₃ with each etchant"], "structures_ang": {"the separate cluster": ["N 1.978 -0.869 -0.623", "Si 0.960 0.347 0.002", "N 0.680 -0.005 1.632", "F 1.819 1.703 -0.305", "N -0.572 0.676 -0.695", "Si -2.114 -0.007 -0.296", "H 1.685 -1.843 -0.571", "H 2.507 -0.700 -1.476", "H 1.382 -0.459 2.212", "H -0.009 0.494 2.191", "H -0.570 1.290 -1.511", "H -3.070 0.368 -1.366", "H -2.635 0.493 1.004", "H -2.042 -1.488 -0.196"], "the reactants' complex": ["N 0.708 0.277 2.860", "Si 0.386 -1.297 2.017", "N 1.727 -1.473 0.996", "F 0.290 -2.330 3.241", "N -1.079 -1.257 1.205", "Si -2.651 -1.929 1.549", "O 0.783 2.856 -1.555", "P 0.634 1.734 -0.572", "O -0.647 0.828 -0.900", "O 1.887 0.754 -0.810", "O 0.523 2.086 0.888", "O 0.610 2.279 -4.183", "O -0.820 0.097 -3.424", "H 1.636 0.333 3.303", "H 0.655 1.063 2.131", "H 2.664 -1.407 1.401", "H 1.701 -2.236 0.317", "H -1.051 -0.646 0.372", "H -2.544 -2.735 2.785", "H -3.648 -0.846 1.737", "H -3.100 -2.785 0.424", "H 0.018 0.489 3.592", "H -0.707 0.512 -1.856", "H 1.876 -0.035 -0.208", "H 0.080 2.968 -4.612", "H 0.689 2.562 -3.233", "H -0.308 0.843 -3.834", "H -0.313 -0.705 -3.628"], "saddle 1": ["N 0.613 1.020 2.638", "Si 0.722 -0.754 2.202", "N 1.956 -1.080 1.126", "F 1.265 -1.293 3.634", "N -0.841 -1.362 2.021", "Si -1.762 -1.924 0.653", "O -0.513 2.529 0.659", "P -0.451 1.667 -0.572", "O -1.897 1.566 -1.280", "O 0.468 2.422 -1.628", "O -0.011 0.246 -0.355", "O 0.823 -1.204 -2.462", "O 0.840 1.103 -3.878", "H 1.538 1.423 2.838", "H 0.172 1.625 1.884", "H 2.799 -1.572 1.412", "H 1.921 -0.828 0.145", "H -1.343 -1.453 2.909", "H -2.656 -0.901 0.066", "H -0.872 -2.486 -0.384", "H -2.631 -3.013 1.173", "H 0.047 1.162 3.485", "H -2.296 2.428 -1.485", "H 0.590 1.942 -2.508", "H 0.475 -0.731 -1.659", "H 0.162 -1.883 -2.661", "H 0.074 1.165 -4.470", "H 0.809 0.184 -3.502"], "intermediate 1": ["N 0.477 -0.874 1.624", "Si -0.776 -0.412 0.504", "N -0.753 1.407 1.303", "F -0.737 -1.934 -0.261", "N -2.480 -0.509 0.729", "Si -3.504 -1.816 0.235", "O 1.678 -0.898 -1.979", "P 0.474 0.083 -2.265", "O -0.408 -0.456 -3.320", "O 1.080 1.477 -2.687", "O -0.207 0.383 -0.892", "O 2.470 2.409 -0.667", "O 2.798 -0.160 0.287", "H 2.029 -0.430 0.877", "H 0.592 -1.878 1.763", "H -1.077 1.438 2.275", "H 0.190 1.808 1.292", "H 3.313 2.830 -0.895", "H -3.501 -2.036 -1.234", "H -4.886 -1.452 0.644", "H -3.157 -3.106 0.885", "H 3.593 -0.579 0.648", "H -1.344 2.056 0.775", "H 2.709 1.555 -0.233", "H -2.964 0.262 1.185", "H 0.528 -0.408 2.529", "H 2.221 -0.668 -1.161", "H 1.640 1.909 -1.961"], "saddle 2": ["N 0.549 -0.837 1.475", "Si -0.756 -0.381 0.349", "N -0.754 1.426 1.171", "F -0.688 -1.915 -0.384", "N -2.435 -0.542 0.663", "Si -3.430 -1.905 0.257", "O 1.834 -0.746 -1.944", "P 0.650 0.149 -2.334", "O -0.172 -0.331 -3.475", "O 1.200 1.608 -2.670", "O -0.207 0.412 -1.028", "O 2.623 2.426 -0.550", "O 2.715 -0.315 0.265", "H 1.794 -0.561 0.877", "H 0.578 -1.843 1.658", "H -1.056 1.447 2.151", "H 0.178 1.852 1.138", "H 2.769 1.565 -0.106", "H -3.491 -2.164 -1.203", "H -4.802 -1.583 0.729", "H -2.994 -3.157 0.924", "H 3.444 -0.903 0.523", "H -1.373 2.062 0.658", "H 2.083 2.940 0.070", "H -2.927 0.220 1.126", "H 0.558 -0.364 2.382", "H 2.370 -0.549 -0.809", "H 1.738 1.991 -1.916"], "intermediate 2": ["N -1.475 0.128 -1.088", "Si -0.603 1.343 0.126", "N 0.029 2.585 1.492", "F -2.024 2.156 0.190", "N 0.642 1.781 -0.961", "Si 1.254 1.168 -2.472", "O 1.488 0.333 2.833", "P 0.828 -0.625 1.893", "O 1.669 -1.221 0.793", "O 0.122 -1.772 2.745", "O -0.445 0.089 1.207", "O -1.019 -3.526 1.089", "O 0.129 -2.282 -1.096", "H -1.754 0.542 -1.984", "H -0.919 -0.727 -1.283", "H -0.673 2.684 2.233", "H 0.226 3.532 1.152", "H -0.328 -2.463 2.171", "H 0.135 0.708 -3.326", "H 1.977 2.275 -3.141", "H 2.193 0.032 -2.291", "H 0.813 -1.914 -0.468", "H 0.875 2.225 1.957", "H -1.983 -3.427 1.062", "H 1.267 2.504 -0.602", "H -2.341 -0.206 -0.652", "H 0.616 -2.738 -1.798", "H -0.698 -3.184 0.219"], "saddle 3": ["N -0.863 1.715 0.754", "Si 0.524 0.506 0.290", "N 1.480 -0.265 -1.141", "F 1.436 1.887 -0.005", "N 1.279 0.005 1.739", "Si 2.643 0.709 2.538", "O -1.001 -2.786 1.370", "P -0.918 -2.197 -0.133", "O 0.316 -2.799 -0.735", "O -2.236 -2.389 -0.828", "O -0.721 -0.636 0.080", "O -2.917 -0.272 -2.379", "O -0.681 1.299 -2.145", "H -0.523 2.539 1.259", "H -1.589 1.268 1.323", "H 2.484 -0.064 -1.102", "H 1.118 0.115 -2.025", "H 0.883 -0.820 2.188", "H 3.840 0.758 1.658", "H 2.951 -0.131 3.721", "H 2.378 2.099 2.995", "H -1.807 -2.526 1.846", "H 1.336 -1.292 -1.159", "H -2.694 -1.075 -1.838", "H -3.079 -0.607 -3.274", "H -1.316 2.048 -0.106", "H -0.821 2.143 -2.598", "H -1.505 0.770 -2.294"], "intermediate 3": ["N -1.039 0.969 0.859", "Si 0.632 0.385 0.026", "N 2.195 -0.047 -1.038", "F 1.151 1.990 0.083", "N 1.383 -0.081 1.552", "Si 1.288 -1.614 2.312", "O -2.374 -1.737 0.286", "P -1.213 -1.968 -0.831", "O -0.935 -3.426 -0.986", "O -1.686 -1.176 -2.030", "O 0.047 -1.242 -0.224", "O -1.514 3.129 -1.453", "O -0.176 0.853 -1.635", "H -1.505 1.739 0.367", "H -0.845 1.295 1.809", "H 3.004 0.512 -0.747", "H 2.067 0.111 -2.041", "H 1.887 0.645 2.056", "H -0.103 -2.059 2.610", "H 2.005 -1.516 3.615", "H 1.927 -2.717 1.543", "H -2.239 -2.267 1.090", "H 2.456 -1.030 -0.919", "H -2.232 3.229 -2.098", "H -0.982 3.937 -1.541", "H -1.723 0.206 0.941", "H -0.836 0.142 -1.949", "H -0.640 1.739 -1.658"], "saddle 4": ["N -0.452 1.208 1.731", "Si -0.925 0.589 -0.080", "N 0.322 1.970 -0.681", "F -2.167 1.741 -0.040", "N -1.358 0.054 -1.712", "Si -0.615 -1.142 -2.683", "O 1.480 -2.830 -0.071", "P 0.970 -1.659 0.892", "O -0.285 -2.152 1.649", "O 2.135 -1.273 1.739", "O 0.484 -0.509 -0.042", "O 2.500 1.436 1.409", "O -1.954 -0.642 0.806", "H 0.557 1.386 1.851", "H -0.726 0.550 2.466", "H 0.557 1.819 -1.665", "H 1.208 1.973 -0.157", "H 3.087 1.824 2.073", "H -0.607 -2.497 -2.056", "H 0.801 -0.848 -3.040", "H -1.384 -1.253 -3.952", "H 0.800 -3.173 -0.678", "H -0.076 2.912 -0.617", "H -2.142 0.543 -2.137", "H -1.217 -1.491 1.284", "H -0.939 2.084 1.944", "H -2.563 -1.081 0.191", "H 2.511 0.463 1.576"], "intermediate 4": ["N 0.047 -0.275 2.599", "Si 0.259 0.286 0.706", "N 0.509 2.115 1.408", "F 1.941 0.132 0.927", "N 0.070 -1.424 0.146", "Si 1.424 -2.436 -0.238", "O -1.489 2.259 -1.386", "P -0.130 1.748 -2.036", "O -0.516 0.734 -3.185", "O 0.645 2.871 -2.615", "O 0.589 0.945 -0.929", "O -1.517 -1.421 -2.146", "O -1.450 0.677 0.658", "H -0.735 -0.928 2.704", "H -0.133 0.480 3.268", "H -0.374 2.577 1.644", "H 1.096 2.146 2.247", "H -0.651 -1.942 0.655", "H 0.900 -3.729 -0.758", "H 2.315 -2.763 0.909", "H 2.246 -1.806 -1.298", "H -1.690 1.711 -0.560", "H 0.979 2.707 0.718", "H -0.932 -0.131 -2.848", "H -0.928 -1.465 -1.334", "H 0.884 -0.765 2.932", "H -2.024 -0.075 0.458", "H -1.336 -2.232 -2.646"], "saddle 5": ["N 1.027 -2.055 0.855", "Si 0.789 -0.139 0.456", "N 2.557 -0.138 -0.403", "F 0.571 1.508 -0.010", "N 0.005 -0.627 -1.168", "Si -0.111 0.499 -2.515", "O -2.338 -1.038 -0.333", "P -2.230 -0.568 1.154", "O -0.733 -0.186 1.359", "O -2.749 -1.558 2.135", "O -3.053 0.779 1.315", "O -1.765 2.867 0.352", "O 1.654 0.276 1.884", "H 0.217 -2.625 0.587", "H 1.843 -2.501 0.421", "H 2.675 -0.824 -1.155", "H 3.303 -0.308 0.279", "H 0.329 -1.537 -1.508", "H -0.490 -0.296 -3.711", "H -1.169 1.498 -2.252", "H 1.167 1.192 -2.810", "H -2.604 1.594 0.927", "H 2.751 0.779 -0.815", "H -1.327 -0.898 -0.811", "H -1.650 3.536 1.044", "H 1.142 -2.172 1.866", "H 1.068 0.473 2.627", "H -0.877 2.468 0.229"], "intermediate 5": ["N 0.545 -0.100 -2.300", "Si 0.627 -0.663 -0.467", "N 2.388 0.215 -0.347", "F 1.453 -2.059 -0.965", "N 0.856 -1.279 1.378", "Si 0.036 -0.311 2.676", "O -2.152 2.126 0.352", "P -0.659 2.201 -0.236", "O -0.704 2.303 -1.744", "O 0.043 3.295 0.509", "O -0.041 0.796 0.159", "O -3.273 -0.146 -0.473", "O -0.919 -1.417 -0.556", "H 1.446 -0.027 -2.780", "H 0.075 0.831 -2.352", "H 3.156 -0.390 -0.657", "H 2.622 0.526 0.601", "H 1.848 -1.405 1.618", "H 0.730 0.981 2.811", "H 0.222 -1.101 3.917", "H -1.398 -0.207 2.369", "H -2.647 1.310 0.046", "H 2.433 1.066 -0.919", "H 0.483 -2.237 1.394", "H -3.808 -0.557 0.222", "H -0.019 -0.758 -2.845", "H -0.913 -2.317 -0.910", "H -2.429 -0.674 -0.501"], "saddle 6": ["N -1.481 0.087 1.459", "Si -0.774 -0.656 -0.141", "N -0.018 -0.913 -1.897", "F -1.992 0.123 -0.925", "N -0.076 2.488 -0.291", "Si -1.070 3.217 -1.500", "O 2.790 0.552 1.555", "P 1.710 -0.639 1.645", "O 2.478 -1.907 1.412", "O 0.881 -0.513 2.888", "O 0.791 -0.356 0.368", "O 0.927 -3.819 0.258", "O -1.229 -2.204 0.131", "H -0.864 -0.147 2.259", "H -2.431 -0.236 1.665", "H 0.773 -1.565 -1.877", "H 0.339 -0.039 -2.300", "H -0.060 2.901 0.642", "H -2.468 3.254 -1.005", "H -0.975 2.391 -2.728", "H -0.700 4.614 -1.873", "H 2.425 1.424 1.783", "H -0.703 -1.283 -2.565", "H 0.869 2.205 -0.547", "H 1.567 -3.174 0.658", "H -1.514 1.110 1.399", "H -0.495 -2.877 0.135", "H 1.298 -4.042 -0.609"], "the products' complex": ["N -1.948 1.360 -2.743", "Si -0.370 1.516 -1.636", "N 1.137 1.762 -0.486", "F -1.088 2.787 -0.904", "N 1.407 -1.855 1.307", "Si 1.805 -3.007 2.548", "O -1.920 0.193 1.166", "P -1.830 -0.694 -0.163", "O -1.365 -2.086 0.131", "O -3.120 -0.492 -0.901", "O -0.634 0.019 -0.987", "O 0.507 0.602 2.143", "O 0.636 1.730 -2.919", "H -1.807 0.756 -3.561", "H -2.699 0.906 -2.191", "H 1.522 2.711 -0.532", "H 1.903 1.128 -0.739", "H 2.138 -1.672 0.617", "H 2.057 -4.389 2.056", "H 3.027 -2.537 3.245", "H 0.666 -3.053 3.497", "H -1.042 0.334 1.629", "H 0.915 1.561 0.504", "H 0.521 -2.029 0.811", "H 0.930 -0.288 1.938", "H -2.299 2.257 -3.094", "H 0.286 1.706 -3.822", "H 0.664 0.773 3.084"]}, "run_times": ["search by a learned potential (OrbMol-v2) plus a model of solvation (28 atoms): 655 s on 32 vCPUs (AMD EPYC).", "convergence of saddles, with the descents to their ends, by B3LYP-D4 in C-PCM water, in PySCF, 6 runs (28 atoms): 607 to 1,049 s each on 16 vCPUs (AMD EPYC, Intel Xeon).", "relaxation of the lowest candidates by B3LYP-D4 in C-PCM water, in PySCF, 7 runs (28 atoms): 469 to 731 s each on 16 vCPUs (AMD EPYC, Intel Xeon).", "vibrations by B3LYP-D4 in C-PCM water, in PySCF, 13 runs (28 atoms): 540 to 932 s each on 32 vCPUs (AMD EPYC, Intel Xeon).", "search by a learned potential (OrbMol-v2) plus a model of solvation, 3 runs (14 to 15 atoms): 185 to 445 s each on 16 vCPUs (AMD EPYC).", "relaxation of the lowest candidates by B3LYP-D4 in C-PCM water, in PySCF, 4 runs (7 to 14 atoms): 19 to 169 s each on 4 vCPUs (AMD EPYC).", "vibrations by B3LYP-D4 in C-PCM water, in PySCF, 3 runs (14 to 15 atoms): 88 to 232 s each on 16 vCPUs (AMD EPYC, Intel Xeon).", "search by a learned potential (OrbMol-v2) plus a model of solvation, 2 runs (7 to 8 atoms): 22 to 161 s each on 4 vCPUs (AMD EPYC).", "vibrations by B3LYP-D4 in C-PCM water, in PySCF, 2 runs (7 to 8 atoms): 32 to 79 s each on 4 vCPUs (AMD EPYC).", "relaxation of the lowest candidates by B3LYP-D4 in C-PCM water, in PySCF (15 atoms): 223 s on 8 vCPUs (AMD EPYC).", "def2-TZVPD single points in PySCF, in four functionals in SMD water, and in ωB97M-V also in C-PCM and a vacuum, 13 runs (28 atoms): 522 to 768 s each on 8 vCPUs (AMD EPYC, Intel Xeon).", "def2-TZVPD single points in PySCF, in four functionals in SMD water, and in ωB97M-V also in C-PCM and a vacuum, 5 runs (7 to 15 atoms): 45 to 327 s each on 4 vCPUs (AMD EPYC, Intel Xeon)."]}